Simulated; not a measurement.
{"material": "amorphous Ta₅₆Nb₄₄ oxide", "nominal_atomic_percent": {"Nb": 12.57, "O": 71.43, "Ta": 16.0}, "how_its_cells_were_made": "The learned potential PET-MAD-S 1.6 cooled 6 melts of about 98 atoms (starting temperature 3900 to 4200 K) at 86 to 93 K/ps, with its pressure corrected to DFT's, to 45% of their starting temperature, and then to 300 K in a few ps. VASP, in r²SCAN+rVV10 without spin, then relaxed each glass's atoms and volume at 0 K. Springs kept the hot anions from pairing. So fast a quench leaves more disorder than a real glass has, and the composition may really crystallise or unmix.", "cell": "Number 6 of 6. One cell's values scatter about the glass's.", "atoms_in_the_cell": {"Nb": 12, "O": 70, "Ta": 16}, "structure": {"method": "A learned potential's quench, last relaxed in r²SCAN+rVV10 by our DFT code.", "cubic_cell_side_angstrom": 11.321, "positions_angstrom": {"Nb": [[1.25, 4.5, 8.44], [3.27, 9.18, 8.39], [10.77, 7.3, 4.24], [1.24, 2.88, 5.43], [10.25, 0.89, 1.4], [2.21, 6.15, 5.5], [1.2, 5.43, 2.49], [3.71, 10.62, 0.25], [4.49, 9.77, 3.12], [5.77, 3.68, 1.33], [0.02, 9.75, 11.18], [4.85, 6.35, 3.92]], "O": [[8.3, 1.4, 9.53], [8.34, 0.2, 0.86], [0.8, 2.78, 9.64], [9.92, 0.41, 3.48], [5.29, 9.64, 4.91], [5.2, 7.88, 3.03], [5.43, 0.09, 0.1], [9.47, 3.69, 8.74], [1.7, 0.17, 8.78], [0.31, 10.63, 5.97], [6.52, 3.68, 9.19], [1.91, 5.91, 7.38], [10.73, 0.97, 8.14], [2.57, 4.16, 5.33], [10.57, 10.24, 1.47], [0.31, 7.86, 11.16], [9.02, 6.51, 3.67], [5.03, 4.53, 11.19], [10.28, 9.05, 4.21], [11.08, 2.74, 4.36], [10.78, 0.5, 10.86], [7.15, 8.32, 7.31], [4.62, 7.97, 7.88], [8.62, 5.06, 10.88], [5.87, 10.99, 2.95], [2.2, 6.14, 0.99], [10.78, 4.91, 1.71], [2.92, 6.18, 3.54], [7.78, 5.44, 7.21], [5.32, 4.89, 2.95], [4.05, 6.65, 5.72], [2.82, 3.28, 8.24], [8.64, 3.97, 4.91], [4.72, 0.97, 5.31], [10.57, 9.71, 9.42], [6.49, 6.39, 5.32], [0.34, 7.21, 2.61], [9.91, 2.67, 0.08], [2.85, 7.89, 9.89], [0.36, 5.62, 9.66], [3.96, 10.37, 9.62], [7.53, 4.39, 1.95], [4.39, 2.56, 1.92], [6.7, 6.42, 9.15], [4.89, 5.11, 7.77], [1.97, 3.69, 2.22], [3.43, 10.38, 6.89], [8.01, 10.21, 5.02], [2.63, 1.37, 0.02], [9.51, 10.1, 7.16], [1.12, 7.63, 5.32], [7.32, 10.36, 9.57], [2.84, 5.09, 9.83], [2.35, 1.59, 3.98], [1.41, 9.04, 7.98], [1.92, 1.4, 6.42], [0.66, 1.39, 1.81], [0.6, 5.37, 4.34], [9.28, 2.48, 2.34], [9.94, 6.55, 5.99], [0.38, 3.68, 6.97], [1.79, 10.17, 11.29], [4.36, 2.17, 9.58], [6.8, 2.4, 0.36], [6.61, 11.24, 6.91], [7.33, 1.52, 4.24], [3.43, 0.06, 2.05], [2.88, 10.12, 4.13], [4.16, 9.14, 1.19], [9.45, 1.17, 5.84]], "Ta": [[5.95, 6.69, 7.38], [9.88, 10.7, 5.1], [6.39, 11.23, 4.89], [4.49, 4.06, 9.32], [2.55, 1.86, 2.11], [10.07, 2.05, 9.49], [1.7, 6.66, 10.62], [7.68, 10.02, 7.78], [9.19, 4.12, 1.12], [7.17, 0.63, 10.9], [0.13, 10.49, 7.9], [2.4, 1.72, 9.5], [9.1, 2.21, 4.32], [7.89, 4.86, 9.1], [3.06, 0.19, 5.44], [8.4, 5.77, 5.3]]}}, "density": {"method": "The volume that VASP's r²SCAN+rVV10 gave after the learned potential's quench.", "known_error": "It was 4% from the measured density (root mean square) in 45 oxide glasses and dense films.", "g_per_cm3": 5.87}, "thermal_conductivity": {"method": "Calculated by the harmonic theory of Allen and Feldman, in r²SCAN+rVV10 without spin, by our plane-wave PAW DFT code. That relaxed the cell's atoms again at its volume, to 0.003 eV/Å, and found its force constants by perturbation theory, at 500 eV and Γ. They were interpolated to 4×4×4 wavevectors, with the long-ranged forces of the Born charges. A mode's diffusivity sums its couplings to the others by the heat flux, and we gave that sum's delta function a Gaussian's standard deviation of 1.1 meV, which is four spacings of the lower half of the modes. The modes have Bose–Einstein statistics, and the structure is frozen at every temperature. Anharmonicity, the long free paths of sound waves, any electrons' heat and a film's interfaces are left out.", "known_error": "It usually reads low, and it failed its check on films. For about 55 bulk oxide glasses at room temperature, it gave a median 0.8 of the measured value, and 0.65 to 1.1 for eight in ten. About a quarter of those were measured as diffusivities, which we multiplied by our own heat capacities. For 19 oxide and nitride films the median was 0.8 too, but that range was 0.5 to 1.6, and it predicted the changes between one laboratory's films no better than assuming none. In–Zn and In–Ga–Zn oxides read 0.45 to 0.75, and no oxide of Hf or Zr could be checked. Other temperatures are nearly unchecked, and the cold values can be much lower still, as Si₃N₄'s was at 100 K.", "at_300_k_w_per_m_k": 0.65, "along_x_y_and_z_at_300_k_w_per_m_k": [0.702, 0.621, 0.626], "by_temperature_w_per_m_k": {"100 K": 0.337, "150 K": 0.455, "200 K": 0.54, "250 K": 0.602, "300 K": 0.65, "400 K": 0.712, "500 K": 0.75, "600 K": 0.773}}, "dielectric_response": {"method": "Perturbation theory in r²SCAN+rVV10 by our DFT code, on a shifted 2×2×2 mesh, with the ions' part from the harmonic modes at Γ. One soft mode can dominate that part in a cell.", "known_error": "These weren't themselves checked against measurements. In 356 oxide cells both constants were a median 2% above those of a method in VASP, whose static constant erred by about 25% against measured oxides. That one was 1.6 to 1.8 times too high for five of nine films with much La or Zr, and only 0.4 to 0.6 of the four highest measured constants, those of Nb₂O₅, SrTa₂O₆, LaLuO₃ and a bismuth borate.", "electronic_dielectric_constant": 4.24, "static_dielectric_constant": 23.8, "mean_born_charges_e": {"Nb": 6.19, "O": -2.49, "Ta": 6.26}}, "run_times": ["r²SCAN+rVV10 relaxation, perturbation theory with a field and Allen–Feldman sums in our DFT code (98 atoms): 622 s on 16 vCPUs (AMD EPYC)."]}